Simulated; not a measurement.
{"formula": "K3NaHg2F9", "space_group": "P-3m1", "property": "magnetic ordering temperature, exchange couplings and magnons", "method": {"name": "r²SCAN linear response, with a classical Monte Carlo", "program": "The DFT code and UppASD 6.0.2"}, "notes": ["These values belong to the calculated collinear order, which may well not be the real one, and another order would have others.", "The spins are turned slightly, with all the electrons free to relax, and the energy is mapped on E = −Σ J e·e over pairs of unit vectors, so a positive J favours parallel spins.", "The Curie–Weiss temperature is much rougher than an ordering temperature, and can have the wrong sign where couplings compete.", "A coupling's neighbours are the number of such pairs that an atom of its first site has, on average.", "An element's sites are numbered as they come in the structure.", "The values leave out spin–orbit coupling.", "The remaining notes are on the crystal's structure and ground state.", "Without a U, r²SCAN can turn an insulating oxide or halide with moments into a metal.", "r²SCAN can give a metal moments that are too large, or that the real one lacks, and can choose the wrong order."], "caution": "Some of these results are doubtful; see the notes after them.", "structure": {"cell": {"a": 6.181, "c": 7.667}, "sites": [["K", "1a", 0, 0, 0], ["K", "2d", "1/3", "2/3", 0.3637], ["Na", "1b", 0, 0, 0.5], ["Hg", "2d", "1/3", "2/3", 0.8274], ["F", "3e", 0.5, 0, 0], ["F", "6i", 0.1661, 0.8339, 0.6669]], "relaxed_in": "r²SCAN", "starting_structure": "a calculated one from the Alexandria database"}, "values": {"curie_temperature_K": 124, "mean_field_temperature_K": 308, "curie_weiss_temperature_K": 279, "model_keeps_the_order": true, "magnon_bandwidth_meV": 1270, "spin_wave_stiffness_meV_Å2": 396, "exchange_stiffness_pJ_per_m": 0.63, "mean_spins_with_what_they_induce_μB": {"Hg": 0.35, "F1": 0.1}, "chief_couplings": [{"pair": "Hg–F1", "distance_Å": 2.22, "neighbours": 3, "J_meV": 22.2}, {"pair": "Hg–F1", "distance_Å": 4.9, "neighbours": 6, "J_meV": 0.3}, {"pair": "Hg–F1", "distance_Å": 10.03, "neighbours": 6, "J_meV": -0.05}, {"pair": "Hg–F1", "distance_Å": 10.03, "neighbours": 6, "J_meV": 0.01}, {"pair": "F1–F1", "distance_Å": 3.09, "neighbours": 4, "J_meV": -0.13}, {"pair": "Hg–Hg", "distance_Å": 4.44, "neighbours": 3, "J_meV": 13.4}]}, "ground_state": {"method": "r²SCAN", "program": "dft", "energy_above_hull_meV_per_atom": 28, "magnetic_order": "ferromagnetic", "kind_of_order_is_decided_in_this_method": false}, "notes_on_the_results": {"notes": ["No d or f shell in it has a moment of over 0.25 μB, so the model takes the atoms with the largest moments for its spins. Such moments needn't act as rigid spins, so its temperatures may be far off.", "An oxide or a halide without a gap is often a false metal, whose couplings can be far from the real crystal's.", "In this calculation it is a metal.", "All of one atom's couplings add up to: Hg +109, F1 +44.9 meV. The model fades them out between 12 and 24 Å, and each sum is of the faded ones, though the chief couplings are given whole.", "In the model this order is stable against every small turn, so no spiral, canting or other order lies lower.", "In one direction its order has next to no stiffness, since its layers or chains are hardly coupled or since couplings cancel, and a lone layer or chain of such spins never quite orders. So the Monte Carlo's figure is only an estimate: the temperature at which the order spreads across the finite sample that was simulated, or across one of its layers. Whether and where the real crystal orders would depend on its anisotropy and on quantum fluctuations, which are left out.", "The magnons are from linear spin-wave theory without anisotropy. Their stiffness is the geometric mean of three principal values that run from 69 to 950 meV Å². The higher magnons would be broadened by the electrons' spin flips. The model holds these small moments at a fixed size, so its magnons may be far off.", "The response is on a k-mesh of 448 points, with a smearing of 0.1 eV.", "Moments this small change their size as they turn, which the model leaves out, so the temperatures may be wrong by a factor of two or more.", "A metal's distant couplings converge slowly. In our test on 142 metals of up to 16 atoms, by the force theorem, a k-mesh 1.5 times as fine, with the couplings faded out by 36 Å, changed the mean-field temperature by a median 1%. It changed those stiffnesses and magnon speeds that we would give as values by a median 3%, and one in ten by over 14%, and it reversed the order's stability against small turns in 9 of the metals.", "The remaining notes are on the crystal's structure and ground state.", "The magnetic order is undecided, since the lowest states are too close to rank with confidence.", "The Hg ions lie on a symmetry axis and, by a rough count from the net moment, may have their d level partly filled, and no run started from a Jahn–Teller distortion that alternates from ion to ion. So r²SCAN could have missed a gap that needs such a distortion, or an order of the orbitals or charges.", "The ground state's Fermi level lies about 0.2 eV below a gap of about 2.6 eV, with 1 hole between them for every 15 atoms."]}, "run_times": {"this_property": ["r²SCAN single point (15 atoms, 72 k-points, spin-polarised, light settings): 14 s on 4 vCPUs (Intel Xeon).", "r²SCAN single point with exchange couplings (15 atoms, 448 k-points, spin-polarised): 5.4 min on 16 vCPUs (Intel Xeon).", "UppASD, classical Heisenberg Monte Carlo temperature scan with the model's ground state and spin waves (5 spins and 2,829 couplings per cell, supercells of some thousands of spins): 6.9 min on 2 vCPUs (AMD EPYC).", "Together these used 1.7 vCPU-hours."]}}